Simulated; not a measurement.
{"formula": "MnMoO4", "space_group": "Cmcm", "property": "refractive index and optical absorption", "method": {"name": "r²SCAN+U by independent particles, moved to HSE06's gap, without excitons, local fields, phonons or spin–orbit coupling", "program": "dft", "known_error": "We have no test on magnets, and in our tests on 54 other crystals with direct gaps over 1.2 eV, it missed the refractive index measured below the gap by 3% on average."}, "notes": ["In a magnet one shift for all transitions is crude, and those within an ion's own shell, which colour many such crystals, are missing.", "The onsets share the error of HSE06's gap. In our tests on 44 magnetic insulators of 3d metals, HSE06 missed the measured gap, mostly an edge of absorption, by 0.7 eV on average, and was usually too wide.", "The remaining notes are on the crystal's structure and ground state.", "In our tests on oxides of divalent Mn or Ni, the gap in r²SCAN with a U was mostly too narrow, by up to 1.8 eV.", "r²SCAN+U can choose the wrong magnetic order, or give one to a crystal that really has none."], "structure": {"cell": {"a": 5.853, "b": 8.766, "c": 6.599}, "sites": [["Mn", "4a", 0, 0, 0], ["Mo", "4c", 0, 0.3559, 0.25], ["O", "8f", 0, 0.2392, 0.0362], ["O", "8g", 0.2466, 0.9733, 0.25]], "relaxed_in": "r²SCAN+U (U = 1.7 eV on Mn and 2.7 eV on Mo)", "starting_structure": "a calculated one from the Open Quantum Materials Database"}, "values": {"refractive_index_at_long_wavelengths": 2.06, "electronic_permittivity": 4.24, "refractive_index_at_589_nm": 2.13, "refractive_index_at_589_nm_by_polarisation": {"along a": 2.13, "along b": 2.17, "along c": 2.1}, "birefringence_at_long_wavelengths": 0.046, "birefringence_at_589_nm": 0.062, "abbe_number": 19, "onset_of_direct_absorption_at_1_per_μm_eV": 3.94, "onset_above_band_gap_eV": 0.11, "onset_of_direct_absorption_at_10_per_μm_eV": 4.01, "direct_absorption_at_589_nm_per_μm": 0, "efficiency_of_an_ideal_solar_cell_0.5_μm_thick_by_direct_absorption_percent": 0.1}, "measured": ["Measured on MnMoO4 (C2/m): refractive index 2.11 (mean index, strongly birefringent)."], "ground_state": {"method": "r²SCAN+U", "program": "dft", "energy_above_hull_meV_per_atom": 20, "magnetic_order": "antiferromagnetic"}, "notes_on_the_results": {"notes": ["Every transition is moved up by 0.91 eV, which makes the least direct gap 3.83 eV, as in HSE06. That is also its band gap, to within 0.02 eV.", "The transition across r²SCAN+U's least direct gap is forbidden or nearly so: its Kane energy 2|p|²/m is under 0.01 eV. The first transition at that point whose mean Kane energy is 1 eV or more lies 1.82 eV higher.", "The polarisations' onsets lie close together: their spread, from where one reaches 1 per μm to where all do, is 0.05 eV.", "Up to 11 eV, the mean ε₂, smoothed by 0.1 eV, has peaks of 4.2 at 4.3 eV, 5.8 at 6.3 eV and 4.8 at 9.9 eV.", "The remaining notes are on the crystal's structure and ground state.", "The crystal lies 20 meV per atom above another structure of this formula, one from the Materials Project in space group P2/c."]}, "run_times": {"this_property": ["HSE06 single point with band energies (24 atoms, 24 k-points, bands at 7 k-points, spin-polarised): 44 s on 16 vCPUs (AMD EPYC).", "r²SCAN+U single point with independent-particle optics (24 atoms, 120 k-points, 60-point k-mesh for the optics, 219 bands, k·p interpolation between the k-points, spin-polarised): 84 s on 16 vCPUs (AMD EPYC).", "r²SCAN+U single point with independent-particle optics (24 atoms, 120 k-points, 1 k-point for the optics, 78 empty bands, spin-polarised): 45 s on 16 vCPUs (AMD EPYC).", "Together these used 46 vCPU-minutes."]}}